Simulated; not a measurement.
{"material": "GaN with Er on 33.3% of the cation sites, stress-free", "series": ["GaN with 16 X on cation sites, in a cell of 48 formula units, stress-free: the element X changes", "GaN with n Er on cation sites, in a cell of 48 formula units, stress-free: the number n changes"], "method": "Plane-wave PAW DFT in our DFT code, with static nuclei, in a neutral periodic cell of 48 formula units, Ga32Er16N48. Structures were searched with the learned potential PET-MAD, which also proposed the steps, and relaxed on r²SCAN+rVV10's forces at the k-point (¼, ¼, ¼). Values in r²SCAN, PBEsol and LDA are each relaxed again in that functional, on its own lattice, and HSE06's are single points on the r²SCAN+rVV10 structures. Energies, gaps and charges are taken on four k-points that include Γ, after a search for lower electronic states, which also tries spin in the main method, and in the others if the gap is narrow. A gap is between the last filled and the first empty level there, a defect's included. The smooth cutoff is centred at 570 eV, or 510 eV in HSE06. The cell's size and c/a are free, and it keeps its hexagonal or cubic shape. The cations are in one fixed quasi-random arrangement. The 4f shell of Er is held in the core. Coordinations are Hoppe's effective ones, with their weighted bond lengths. The layered structure is the wurtzite's own cell, relaxed with each column's mean buckling held at zero, so it needn't be a minimum. Rock salt and zinc blende have a quasi-random arrangement of their own. Two cells' levels are lined up by the mean electrostatic potential at their N atoms. There is no vibrational, surface or interface energy.", "known_errors": ["The checks against measurements give mean differences, for r²SCAN+rVV10 unless another method is named. Our marks were set beforehand. A value's is in brackets, and changes between compositions or stresses have to be within 50% of their size, with 80% going the right way.", "The lattice constant a, against AlScN and GaScN films: 0.8% off on 13 values (mark 1%); the changes are 31% off; 9 of 9 go the right way. This met our marks.", "The ratio c/a, against AlScN, AlBN, GaScN and ZnMgO films: 0.9% off on 20 values (mark 1.5%); the changes are 33% off; 12 of 12 go the right way. This met our marks.", "The HSE06 gap, against AlScN, AlBN, AlYN and ZnMgO films: 12% off on 13 values (mark 10%); the changes are 39% off; 7 of 8 go the right way. This missed our marks.", "The dopant's share past which rock salt is lower than wurtzite, against where it first appears in films: 33% off on 4 values (mark 25%). This missed our marks. It's 49% against 35 to 40% in AlScN, 37% against 58% in ZnMgO, and 19% against 30% in AlCrN.", "Other dopants weren't checked, nor the effects of vacancies or strain.", "VASP's r²SCAN+rVV10 differs by 1% on 7 energies (of 339 meV per formula unit on average).", "In undoped crystals, on 33 energies (of 350 meV per formula unit on average), the differences from the RPA are 3% for r²SCAN+rVV10, 5% for r²SCAN, 9% for PBEsol, 6% for LDA and 4% for HSE06.", "A doped cell's stress-free phases are searched twice, the second time harder. So a lower form may remain.", "Another quasi-random arrangement of the dopants changed 36 energies between phases by 5% on average, and 27 meV per formula unit at most."], "doubts": ["Some of these results are doubtful; see the notes after them."], "energy_over_the_wurtzite_phase_meV_per_formula_unit": {"layered hexagonal (held flat)": {"r²SCAN+rVV10": 250.3, "r²SCAN": 258.1, "PBEsol": 227.2, "LDA": 233.4, "HSE06": 257.4, "methods_agree_on_the_sign": "yes"}, "rock salt": {"r²SCAN+rVV10": 415.5, "PBEsol": 386.8, "LDA": 388.6, "HSE06": 472.7, "methods_agree_on_the_sign": "yes among these, but there is no value in r²SCAN"}, "zinc blende": {"r²SCAN+rVV10": 68.4, "r²SCAN": 67.6, "PBEsol": 63.1, "LDA": 64.0, "HSE06": 72.9, "methods_agree_on_the_sign": "yes"}}, "lowest_of_these": {"r²SCAN+rVV10": "wurtzite", "r²SCAN": "wurtzite", "PBEsol": "wurtzite", "LDA": "wurtzite", "HSE06": "wurtzite"}, "changes": {"from": "GaN, stress-free", "the layered hexagonal (held flat) phase's energy over the wurtzite phase's, in meV per formula unit": {"r²SCAN+rVV10": -239.9, "r²SCAN": -237.3, "PBEsol": -240.9, "LDA": -253.6, "HSE06": -232.3, "methods_agree_on_the_sign": "yes"}, "the rock salt phase's energy over the wurtzite phase's, in meV per formula unit": {"r²SCAN+rVV10": -475.8, "PBEsol": -473.7, "LDA": -492.0, "HSE06": -482.4, "methods_agree_on_the_sign": "yes among these, but there is no value in r²SCAN"}, "the zinc blende phase's energy over the wurtzite phase's, in meV per formula unit": {"r²SCAN+rVV10": 54.7, "r²SCAN": 53.6, "PBEsol": 51.5, "LDA": 53.2, "HSE06": 54.0, "methods_agree_on_the_sign": "yes"}, "the wurtzite phase's gap, in eV": {"r²SCAN+rVV10": -0.06, "r²SCAN": -0.04, "PBEsol": -0.01, "LDA": -0.07, "HSE06": -0.16, "methods_agree_on_the_sign": "too close to tell"}, "the wurtzite phase's last filled and first empty levels, in eV": {"HSE06": [-0.59, -0.76]}}, "phases": {"wurtzite": {"search": "PET-MAD relaxed 51 starts, of which 51 kept this phase, and r²SCAN+rVV10 refined 2.", "r²SCAN+rVV10": {"a_A": 3.383, "c_A": 5.287, "c_over_a": 1.563, "mean_u": 0.3887, "least_and_most_buckling_of_a_column_A": [0.35, 0.72], "volume_per_cation_site_A3": 26.19, "by_element": {"Ga": {"coordination": 4.0, "bond_A": 1.971, "bader_charge_e": 1.62}, "Er": {"coordination": 4.0, "bond_A": 2.211, "bader_charge_e": 1.91}, "N": {"coordination": 3.6, "bond_A": 2.018, "bader_charge_e": -1.72}}}, "r²SCAN": {"a_A": 3.39, "c_A": 5.306}, "PBEsol": {"a_A": 3.384, "c_A": 5.289}, "LDA": {"a_A": 3.352, "c_A": 5.238}, "gap_eV": {"r²SCAN+rVV10": 2.31, "r²SCAN": 2.32, "PBEsol": 1.88, "LDA": 2.06, "HSE06": 3.1}}, "layered hexagonal (held flat)": {"r²SCAN+rVV10": {"a_A": 3.525, "c_A": 4.762, "c_over_a": 1.351, "mean_u": 0.5, "least_and_most_buckling_of_a_column_A": [0.0, 0.0], "volume_per_cation_site_A3": 25.63, "by_element": {"Ga": {"coordination": 3.7, "bond_A": 1.989, "bader_charge_e": 1.63}, "Er": {"coordination": 4.6, "bond_A": 2.243, "bader_charge_e": 1.92}, "N": {"coordination": 3.6, "bond_A": 2.049, "bader_charge_e": -1.73}}}, "r²SCAN": {"a_A": 3.529, "c_A": 4.801}, "PBEsol": {"a_A": 3.532, "c_A": 4.738}, "LDA": {"a_A": 3.5, "c_A": 4.688}, "gap_eV": {"r²SCAN+rVV10": 1.48, "r²SCAN": 1.48, "PBEsol": 1.07, "LDA": 1.26, "HSE06": 2.2}, "last_filled_and_first_empty_levels'_shifts_from_the_wurtzite_phase_eV": {"HSE06": [0.8, -0.09]}}, "rock salt": {"search": "PET-MAD relaxed 67 starts, of which 55 kept this phase, and r²SCAN+rVV10 refined 5.", "r²SCAN+rVV10": {"a_A": 4.517, "volume_per_cation_site_A3": 23.03, "by_element": {"Ga": {"coordination": 4.4, "bond_A": 2.059, "bader_charge_e": 1.62}, "Er": {"coordination": 5.6, "bond_A": 2.336, "bader_charge_e": 1.96}, "N": {"coordination": 4.4, "bond_A": 2.126, "bader_charge_e": -1.73}}}, "PBEsol": {"a_A": 4.517}, "LDA": {"a_A": 4.475}, "gap_eV": {"r²SCAN+rVV10": 1.88, "PBEsol": 1.41, "LDA": 1.61, "HSE06": 2.58}, "last_filled_and_first_empty_levels'_shifts_from_the_wurtzite_phase_eV": {"HSE06": [0.57, 0.05]}}, "zinc blende": {"search": "PET-MAD relaxed 51 starts, of which 51 kept this phase, and r²SCAN+rVV10 refined 2.", "r²SCAN+rVV10": {"a_A": 4.72, "volume_per_cation_site_A3": 26.28, "by_element": {"Ga": {"coordination": 4.0, "bond_A": 1.972, "bader_charge_e": 1.6}, "Er": {"coordination": 4.0, "bond_A": 2.205, "bader_charge_e": 1.89}, "N": {"coordination": 3.7, "bond_A": 2.019, "bader_charge_e": -1.7}}}, "r²SCAN": {"a_A": 4.732}, "PBEsol": {"a_A": 4.722}, "LDA": {"a_A": 4.677}, "gap_eV": {"r²SCAN+rVV10": 2.23, "r²SCAN": 2.23, "PBEsol": 1.79, "LDA": 1.96, "HSE06": 3.03}, "last_filled_and_first_empty_levels'_shifts_from_the_wurtzite_phase_eV": {"HSE06": [-0.03, -0.09]}}}, "r²SCAN+rVV10_structure_of_the_wurtzite_phase": {"cell_A": [[10.148, 0.0, 0.0], [0.0, 11.717, 0.0], [0.0, 0.0, 10.574]], "fractional_positions": {"Ga": "0.9989 0.0144 0.9972; 0.1680 0.2414 0.9993; 0.9975 0.1577 0.2496; 0.9920 0.0101 0.5037; 0.1476 0.2564 0.5020; 0.9927 0.1715 0.7512; 0.1629 0.4128 0.7528; 0.9904 0.6714 0.2615; 0.1535 0.9269 0.2603; 0.9880 0.4944 0.5132; 0.9933 0.6707 0.7437; 0.1579 0.9213 0.7501; 0.3331 0.1693 0.2652; 0.5095 0.4052 0.2617; 0.5154 0.2479 0.4990; 0.3386 0.4948 0.0109; 0.5021 0.7461 0.9964; 0.5175 0.9203 0.2603; 0.5162 0.7495 0.5067; 0.5067 0.9100 0.7439; 0.8315 0.2455 0.9958; 0.6735 0.1587 0.2616; 0.6782 0.9959 0.5044; 0.8325 0.2482 0.5060; 0.6761 0.1625 0.7444; 0.8299 0.4123 0.7492; 0.6551 0.4981 0.9972; 0.8407 0.9211 0.2599; 0.6810 0.5019 0.5076; 0.8292 0.7509 0.5089; 0.6744 0.6690 0.7479; 0.8416 0.9242 0.7445", "Er": "0.1565 0.4069 0.2350; 0.9929 0.4939 0.9747; 0.1489 0.7595 0.0100; 0.1549 0.7549 0.4896; 0.3338 0.9967 0.0129; 0.5037 0.2566 0.0087; 0.3414 0.0003 0.4781; 0.3265 0.1622 0.7334; 0.5090 0.4168 0.7383; 0.3429 0.6731 0.2367; 0.3319 0.4918 0.4842; 0.3333 0.6704 0.7567; 0.6706 0.0005 0.9959; 0.8295 0.4097 0.2501; 0.8254 0.7576 0.9884; 0.6734 0.6688 0.2511", "N": "0.9975 0.0016 0.1873; 0.1661 0.2221 0.1860; 0.9915 0.1689 0.4379; 0.1363 0.4126 0.4418; 0.9999 0.0104 0.6886; 0.1411 0.2586 0.6867; 0.9993 0.1758 0.9384; 0.1849 0.4044 0.9498; 0.9907 0.5218 0.1815; 0.1514 0.7618 0.2258; 0.9741 0.6527 0.4477; 0.1437 0.9358 0.4398; 0.9971 0.4992 0.7066; 0.1496 0.7594 0.7027; 0.9926 0.6686 0.9234; 0.1512 0.9341 0.9348; 0.3396 0.0005 0.2325; 0.5051 0.2402 0.2193; 0.3292 0.1933 0.4538; 0.5285 0.4095 0.4499; 0.3337 0.9765 0.6913; 0.5191 0.2360 0.6828; 0.3277 0.1692 0.9413; 0.4936 0.4307 0.9426; 0.3494 0.4827 0.2068; 0.5135 0.7745 0.1775; 0.3523 0.6779 0.4496; 0.5312 0.9055 0.4423; 0.3155 0.4925 0.6910; 0.5208 0.7515 0.6890; 0.3334 0.6606 0.9773; 0.5003 0.8982 0.9265; 0.6756 0.0012 0.2072; 0.8343 0.2295 0.1830; 0.6747 0.1602 0.4468; 0.8324 0.4107 0.4597; 0.6727 0.9984 0.6924; 0.8330 0.2495 0.6908; 0.6770 0.1730 0.9271; 0.8053 0.4043 0.9368; 0.6503 0.4904 0.1822; 0.8493 0.7660 0.1965; 0.6733 0.6639 0.4575; 0.8393 0.9162 0.4481; 0.6902 0.5121 0.6896; 0.8341 0.7577 0.6966; 0.6502 0.6553 0.9351; 0.8528 0.9333 0.9262"}}, "notes_on_the_results": {"doubts": ["In r²SCAN, the rock salt phase distorted past our own limit of 0.40 Å rms. It ended 0.42 Å rms from that lattice's sites."]}, "run_times": ["one phase's search with PET-MAD, and its r²SCAN+rVV10 relaxations in our DFT code, 3 runs (96 atoms): 174 to 1,184 s each on 4 vCPUs (AMD EPYC).", "one phase's search with PET-MAD, and its r²SCAN+rVV10 relaxations in our DFT code, 3 runs (96 atoms): 156 to 228 s each on 8 vCPUs (AMD EPYC).", "one route's r²SCAN+rVV10 relaxations and elastic bands in our DFT code, with starts and steps from PET-MAD (96 atoms): 1,157 s on 4 vCPUs (AMD EPYC).", "r²SCAN+rVV10 single points in our DFT code, with a search for lower electronic states and Bader charges (96 atoms): 496 s on 16 vCPUs (AMD EPYC).", "the phases, bands and saddle relaxed again in r²SCAN, in our DFT code, with steps from PET-MAD (96 atoms): 753 s on 8 vCPUs (AMD EPYC).", "r²SCAN single points in our DFT code, with a search for lower electronic states (96 atoms): 181 s on 16 vCPUs (AMD EPYC).", "the phases, bands and saddle relaxed again in PBEsol, in our DFT code, with steps from PET-MAD (96 atoms): 617 s on 8 vCPUs (AMD EPYC).", "PBEsol single points in our DFT code, with a search for lower electronic states (96 atoms): 191 s on 16 vCPUs (AMD EPYC).", "the phases, bands and saddle relaxed again in LDA, in our DFT code, with steps from PET-MAD (96 atoms): 642 s on 8 vCPUs (AMD EPYC).", "LDA single points in our DFT code, with a search for lower electronic states (96 atoms): 159 s on 16 vCPUs (AMD EPYC).", "HSE06 single points in our DFT code, with a search for lower electronic states (96 atoms): 80 s on one H200."]}